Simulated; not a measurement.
{"stack_from_the_bottom_up": "Ru(0001) | Al8Mo3(010)", "subject": "The electrical resistance and the adhesion of a clean, sharp join of two conductors, as at the floor of a via in a chip's wiring.", "series": ["Sharp joins with Ru(0001) (what changes is the other conductor, and with it the match of the lattices)", "Sharp joins with Al8Mo3(010) (what changes is the other conductor, and with it the match of the lattices)"], "method": {"structure": "Plane-wave PAW r²SCAN in our DFT code, at 0 K, with a smooth cutoff centred on 450 eV and no spin–orbit coupling. The slab has 147 atoms and 90 Å², with vacuum beyond it and a dipole correction. Its crystals share one plane lattice, at which each bulk was relaxed along the normal. Each lead's outer planes keep that bulk's spacing, and the upper ones move as one block. The rest was relaxed with 10 k-points in the plane and 0.2 eV of Gaussian smearing, without spin.", "search": "The learned potentials PET-MAD-XS and PET-MAD proposed forms, in 360 relaxations and short anneals. Those varied each crystal's translation and twin, and the number of each lead's atoms at its face (by whole formula units), which come from or go to its bulk. 2 of 2 independent searches ended within 0.01 J/m² of PET-MAD's lowest. r²SCAN relaxed 4 forms, and the lowest that kept both leads' crystals whole is given. The faces, their terminations and orientation, and the repeat were chosen, and not searched. The interfaces were kept sharp, so mixing and reaction weren't tried.", "resistance": "Landauer transmission at zero bias between two semi-infinite perfect crystals, from plane-wave PAW DFT in our DFT code, in r²SCAN, PBEsol and LAK (the meta-GGA of Lebeda, Aschebrock and Kümmel), all on one structure. The junction's potential comes from a slab of 272 atoms, with about 15 Å or more of each crystal, k-points that span 57 Å or more, Fermi–Dirac occupations at 300 K and no search for lower electronic states. Each crystal's potential comes from a bulk run of its own. The plane waves fade out smoothly around 450 eV in r²SCAN, 360 eV in PBEsol and 570 eV in LAK. The conductance per area, G, is averaged over the electrons' energies at 300 K, with the atoms at rest, and is summed over 52 inequivalent k-points in r²SCAN, on a fixed mesh of 10×10. With G₁ and G₂ the perfect crystals' ballistic conductances, the specific resistance is 1/G − (1/G₁ + 1/G₂)/2, a formula that takes the arriving electrons' directions to be randomised. 1 fΩ m² is 10⁻¹⁵ Ω m².", "adhesion": "The work of adhesion parts two materials. A bare lead is left with a perfect, pure face, for which any atoms come from or go to its bulk. Each half keeps the stack's plane lattice, and was shaken and relaxed by r²SCAN, with no search for reconstructions. The energies are single points with 20 k-points and 0.15 eV of smearing, extrapolated to none, each with a search for lower electronic states, which tries other magnetic orders in r²SCAN only. PBEsol and RPBE use r²SCAN's structures, scaled evenly to their own mean volume of the two leads."}, "checks_and_errors": {"resistance": "This method missed its lab check. On sharp joins of 27 pairs of elemental metals, the main method differed from the resistances measured in cold, mostly sputtered multilayers by a factor of 1.8 on average, with 16 too high, and several off by over threefold. A magnet counted by a quarter of the sum of its two spins' resistances. Without the 4 pairs that mix most in those samples the mean factor was 1.6. Where two pairs' measurements differ by over 75%, it ordered them rightly 83% of the time. Through a layer of h-BN it was many orders of magnitude under the one measurement, whose transferred sheet may not have been in clean contact. We found no usable measurement for a conducting liner, a residue or a compound's join. As a second code, SIESTA with TBtrans repeated 88 of our smaller junctions in PBEsol, on the same structures and by the same formula. Of those, 53 had a liner or residue, and 81 were drawn at random. It gave no result on 2 more. It hadn't finished 2 more. Our DFT code's whole resistance differed from SIESTA's by a median 1.9%, and by at most 17%.", "adhesion": "Works of adhesion missed our lab check, on 12 similar pairs, nearly all with Cu. Clean cells at 0 K differed from the measurements, most of which were made hot, by 99% of their size on average (10 too high).", "our_tests_of_these_stacks": "In 12 stacks, longer leads with refined k-points moved the resistance by under 4%, but by 9% through graphene. In eight, denser k-points moved the work by under 1%. Relaxing 4 Å more of each lead moved the work by up to 3%, and the resistance by up to 4% in six joins and by 5, 9 and 21% through three crystalline films. In 12 joins drawn at random, a search of twice the effort from another seed found a form over 0.01 J/m² lower once, by 0.02 J/m². Another orientation can change both values far more. ", "limits": "A real join is often rough, mixed or contaminated. A small repeat has no widely spaced misfit dislocations, and fixes the crystals' orientation and strain."}, "layers_in_r²SCAN": {"lower Ru": {"crystal": "hcp", "surface_cells": 14, "principal_strains_in_the_plane_percent": [2.4, -1.3], "strain_along_the_normal_percent": -0.3}, "upper Al8Mo3": {"crystal": "space group C2/m", "axes_of_its_indices_A": [9.2, 3.6, 10.0], "surface_cells": 1, "principal_strains_in_the_plane_percent": [1.4, -2.3], "strain_along_the_normal_percent": 0.4, "least_angle_between_its_closest_rows_and_those_of_the_crystal_below_deg": 9}, "atoms_added_to_the_lower_and_the_upper_lead's_perfect_face": [0, 0]}, "resistance": {"by_method": {"r²SCAN": {"specific_resistance_fOhm_m2": 60.5, "conductance_per_fOhm_m2": 0.01245, "perfect_crystal's_ballistic_conductance_per_fOhm_m2": {"lower Ru": 1.69, "upper Al8Mo3": 0.0256}, "percent_of_channels_reflected": {"lower Ru": 99.3, "upper Al8Mo3": 51.4}, "percent_that_must_reflect_for_want_of_a_channel_at_the_same_wavevector_of_this_cell": {"lower Ru": 98.0, "upper Al8Mo3": 0.0}, "change_in_the_resistance_on_every_other_k_point_percent": -0.3}, "PBEsol": {"specific_resistance_fOhm_m2": 52.2, "conductance_per_fOhm_m2": 0.0138, "perfect_crystal's_ballistic_conductance_per_fOhm_m2": {"lower Ru": 1.67, "upper Al8Mo3": 0.0251}, "percent_of_channels_reflected": {"lower Ru": 99.2, "upper Al8Mo3": 45.0}, "percent_that_must_reflect_for_want_of_a_channel_at_the_same_wavevector_of_this_cell": {"lower Ru": 98.0, "upper Al8Mo3": 0.0}, "program's_estimate_of_the_k_sum's_error_in_the_conductance_percent": 0.9}, "LAK": {"specific_resistance_fOhm_m2": 67.9, "conductance_per_fOhm_m2": 0.0112, "perfect_crystal's_ballistic_conductance_per_fOhm_m2": {"lower Ru": 1.69, "upper Al8Mo3": 0.0237}, "percent_of_channels_reflected": {"lower Ru": 99.3, "upper Al8Mo3": 52.7}, "percent_that_must_reflect_for_want_of_a_channel_at_the_same_wavevector_of_this_cell": {"lower Ru": 99.0, "upper Al8Mo3": 1.0}, "change_in_the_resistance_on_every_other_k_point_percent": 1.3}}, "range_across_methods_as_percent_of_their_mean": 26.0, "what_it_adds_to_a_via_of_10_by_10_nm_in_r²SCAN_ohm": 605, "specific_resistance_if_the_join_scattered_every_electron_at_random_from_r²SCAN's_leads_fOhm_m2": 19.8}, "adhesion": {"lower Ru | upper Al8Mo3": {"work_of_adhesion_J_m2": {"r²SCAN": 4.14, "PBEsol": 4.35, "RPBE": 3.54}, "work_functions_of_the_parted_faces_in_r²SCAN_eV": {"lower half": 4.95, "upper half": 4.44}}}, "with_copper_for_comparison": {"Cu(111) | Ru(0001)": {"specific_resistance_fOhm_m2": {"r²SCAN": 1.05, "PBEsol": 1.06, "LAK": 1.04}, "work_of_adhesion_J_m2": {"r²SCAN": 3.33, "PBEsol": 3.56, "RPBE": 2.57}}, "Cu(111) | Al8Mo3(010)": {"specific_resistance_fOhm_m2": {"r²SCAN": 28.4, "PBEsol": 25.4, "LAK": 31.8}, "work_of_adhesion_J_m2": {"r²SCAN": 2.99, "PBEsol": 3.17, "RPBE": 2.39}}}, "bonds_and_charges_in_r²SCAN": {"lower Ru | upper Al8Mo3": {"spacing_of_the_two_first_layers_A": 2.18, "their_ranges_of_heights_A": [0.3, 0.25], "pairs_of_the_two_materials": {"Ru-Al": {"shortest_A": 2.42, "within_3.19_A": {"per_nm2": 27.9, "mean_A": 2.72}}, "Ru-Mo": {"shortest_A": 2.41, "within_3.48_A": {"per_nm2": 12.3, "mean_A": 2.94}}}, "atoms_at_the_interface": {"lower Ru": {"Ru": {"atoms": 14, "mean_hirshfeld_moment_muB": 0.0}}, "upper Al8Mo3": {"Al": {"atoms": 8, "mean_hirshfeld_moment_muB": 0.0}, "Mo": {"atoms": 3, "mean_hirshfeld_moment_muB": 0.0}}}}, "the leads' deeper relaxed planes": {"lower Ru": {"Ru": {"atoms": 28, "mean_hirshfeld_moment_muB": 0.0}}, "upper Al8Mo3": {"Al": {"atoms": 24, "mean_hirshfeld_moment_muB": 0.0}, "Mo": {"atoms": 9, "mean_hirshfeld_moment_muB": 0.0}}}}, "notes": ["In r²SCAN, PBEsol and LAK: a crystal has few channels. ", "In LAK: the program recommends a higher cutoff, though in four stacks with CoSi one that was 1.6 times as high changed PBEsol's resistance by under 0.3%.", "r²SCAN found moments of up to 0.9 μB in the stack and 0.9 μB in the upper half, counting the slab's far faces. The other methods' single points lost them, so those moments may be an artefact of r²SCAN."], "structure": {"about": "The relaxed slab. Its first 28 atoms and its next 33 are perfect crystal, which the lower and the upper lead continue.", "cell_A": [[9.2714, 0.0, 0.0], [2.119, 9.6562, 0.0], [0.0, 0.0, 35.0]], "atoms_A": [["Ru", 0.005, -0.003, 8.625], ["Ru", 9.22, 2.755, 8.625], ["Ru", 9.163, 5.514, 8.625], ["Ru", 9.106, 8.273, 8.625], ["Ru", 6.931, 1.376, 8.625], ["Ru", 6.874, 4.135, 8.625], ["Ru", 6.817, 6.894, 8.625], ["Ru", 4.641, -0.003, 8.625], ["Ru", 4.584, 2.755, 8.625], ["Ru", 4.528, 5.514, 8.625], ["Ru", 4.471, 8.273, 8.625], ["Ru", 2.295, 1.376, 8.625], ["Ru", 2.238, 4.135, 8.625], ["Ru", 2.181, 6.894, 8.625], ["Ru", 2.915, 8.28, 6.5], ["Ru", 0.739, 1.383, 6.5], ["Ru", 9.953, 4.142, 6.5], ["Ru", 9.896, 6.901, 6.5], ["Ru", 7.721, 0.003, 6.5], ["Ru", 7.664, 2.762, 6.5], ["Ru", 7.607, 5.521, 6.5], ["Ru", 7.55, 8.28, 6.5], ["Ru", 5.374, 1.383, 6.5], ["Ru", 5.318, 4.142, 6.5], ["Ru", 5.261, 6.901, 6.5], ["Ru", 3.085, 0.003, 6.5], ["Ru", 3.028, 2.762, 6.5], ["Ru", 2.971, 5.521, 6.5], ["Al", 1.377, 5.184, 24.504], ["Al", 6.813, 6.932, 24.504], ["Al", 9.48, 7.792, 24.504], ["Al", 7.981, 4.324, 24.504], ["Al", 2.949, 8.729, 24.504], ["Al", 5.241, 3.387, 24.504], ["Al", 8.976, 1.635, 24.504], ["Al", 6.366, 0.824, 24.504], ["Mo", 4.095, 6.058, 24.504], ["Mo", 2.503, 2.764, 24.504], ["Mo", 5.687, 9.352, 24.504], ["Al", 6.013, 5.184, 26.326], ["Al", 2.178, 6.932, 26.326], ["Al", 4.845, 7.792, 26.326], ["Al", 3.346, 4.324, 26.326], ["Al", 7.585, 8.729, 26.326], ["Al", 9.877, 3.387, 26.326], ["Al", 4.34, 1.635, 26.326], ["Al", 1.731, 0.824, 26.326], ["Mo", 8.731, 6.058, 26.326], ["Mo", 7.139, 2.764, 26.326], ["Mo", 10.323, 9.352, 26.326], ["Al", 1.377, 5.184, 28.149], ["Al", 6.813, 6.932, 28.149], ["Al", 9.48, 7.792, 28.149], ["Al", 7.981, 4.324, 28.149], ["Al", 2.949, 8.729, 28.149], ["Al", 5.241, 3.387, 28.149], ["Al", 8.976, 1.635, 28.149], ["Al", 6.366, 0.824, 28.149], ["Mo", 4.095, 6.058, 28.149], ["Mo", 2.503, 2.764, 28.149], ["Mo", 5.687, 9.352, 28.149], ["Ru", 2.939, 8.159, 14.906], ["Ru", 0.748, 1.41, 14.993], ["Ru", 9.927, 4.118, 14.979], ["Ru", 9.909, 6.866, 14.886], ["Ru", 9.918, 9.629, 15.188], ["Ru", 7.603, 2.762, 15.102], ["Ru", 7.607, 5.536, 14.904], ["Ru", 7.535, 8.314, 15.055], ["Ru", 5.296, 1.38, 15.039], ["Ru", 5.3, 4.265, 14.93], ["Ru", 5.244, 6.944, 14.937], ["Ru", 3.012, 0.038, 14.924], ["Ru", 3.049, 2.822, 14.971], ["Ru", 2.945, 5.535, 14.899], ["Ru", -0.005, 0.002, 12.908], ["Ru", 9.19, 2.73, 12.922], ["Ru", 9.164, 5.484, 12.84], ["Ru", 9.107, 8.314, 12.917], ["Ru", 6.921, 1.342, 12.97], ["Ru", 6.879, 4.139, 12.887], ["Ru", 6.839, 6.931, 12.862], ["Ru", 4.632, 0.015, 12.888], ["Ru", 4.604, 2.77, 12.879], ["Ru", 4.533, 5.528, 12.829], ["Ru", 4.47, 8.281, 12.839], ["Ru", 2.286, 1.406, 12.841], ["Ru", 2.225, 4.116, 12.833], ["Ru", 2.17, 6.876, 12.81], ["Ru", 2.907, 8.296, 10.743], ["Ru", 0.731, 1.379, 10.758], ["Ru", 9.941, 4.124, 10.747], ["Ru", 9.879, 6.912, 10.749], ["Ru", 7.721, 0.014, 10.771], ["Ru", 7.657, 2.743, 10.777], ["Ru", 7.604, 5.522, 10.745], ["Ru", 7.557, 8.293, 10.757], ["Ru", 5.385, 1.382, 10.76], ["Ru", 5.325, 4.141, 10.747], ["Ru", 5.267, 6.904, 10.743], ["Ru", 3.091, 0.015, 10.747], ["Ru", 3.04, 2.762, 10.742], ["Ru", 2.974, 5.512, 10.736], ["Al", 1.405, 5.345, 17.027], ["Al", 6.8, 6.871, 17.053], ["Al", 9.378, 7.841, 17.075], ["Al", 8.077, 4.394, 17.061], ["Al", 2.987, 9.033, 17.164], ["Al", 5.185, 3.195, 17.115], ["Al", 8.912, 1.74, 17.256], ["Al", 6.337, 0.773, 17.282], ["Mo", 4.093, 6.147, 17.154], ["Mo", 2.428, 2.282, 17.238], ["Mo", 5.769, 9.563, 17.278], ["Al", 6.002, 5.169, 18.912], ["Al", 2.175, 6.985, 18.926], ["Al", 4.882, 7.791, 18.994], ["Al", 3.304, 4.303, 18.889], ["Al", 7.601, 8.649, 19.056], ["Al", 9.874, 3.455, 19.007], ["Al", 4.379, 1.635, 19.19], ["Al", 1.688, 0.787, 19.26], ["Mo", 8.737, 6.067, 19.076], ["Mo", 7.163, 2.774, 19.035], ["Mo", 10.289, 9.389, 19.059], ["Al", 1.401, 5.218, 20.813], ["Al", 6.799, 6.892, 20.839], ["Al", 9.495, 7.777, 20.859], ["Al", 7.971, 4.344, 20.85], ["Al", 2.921, 8.644, 20.88], ["Al", 5.252, 3.468, 20.843], ["Al", 8.956, 1.658, 20.875], ["Al", 6.379, 0.826, 20.877], ["Mo", 4.09, 6.054, 20.836], ["Mo", 2.519, 2.78, 20.853], ["Mo", 5.674, 9.34, 20.886], ["Al", 6.007, 5.19, 22.696], ["Al", 2.178, 6.914, 22.7], ["Al", 4.845, 7.769, 22.687], ["Al", 3.344, 4.337, 22.676], ["Al", 7.576, 8.709, 22.677], ["Al", 9.889, 3.413, 22.669], ["Al", 4.345, 1.644, 22.657], ["Al", 1.729, 0.823, 22.661], ["Mo", 8.731, 6.057, 22.695], ["Mo", 7.143, 2.764, 22.685], ["Mo", 10.318, 9.357, 22.69]]}, "run_times": ["r²SCAN relaxation of a bulk crystal, in our DFT code (2 atoms): 7 s on 8 vCPUs (AMD EPYC).", "r²SCAN relaxation of a bulk crystal, in our DFT code (11 atoms): 91 s on 16 vCPUs (AMD EPYC).", "r²SCAN relaxation of the bulk crystals on their common plane lattice, in our DFT code (11 atoms): 105 s on 16 vCPUs (AMD EPYC).", "search for the stack's forms with the learned potentials PET-MAD-XS and PET-MAD, 2 runs (147 atoms): 1,018 to 1,048 s each on 16 vCPUs (AMD EPYC).", "r²SCAN relaxation of the stack, in our DFT code, 4 runs (146 to 147 atoms): 25 to 41 s each on one H100.", "r²SCAN single point of a strained bulk crystal, in our DFT code (2 atoms): 78 s on 16 vCPUs (Intel Xeon).", "r²SCAN single point, in our DFT code (147 atoms): 200 s on one H100.", "r²SCAN relaxation of one of the parted halves, in our DFT code, 2 runs (70 to 77 atoms): 93 to 238 s each on 16 vCPUs (AMD EPYC, Intel Xeon).", "r²SCAN single point, in our DFT code, 2 runs (70 to 77 atoms): 1,672 to 3,136 s each on 16 vCPUs (Intel Xeon).", "PBEsol relaxation of a bulk crystal, in our DFT code (2 atoms): 10 s on 8 vCPUs (AMD EPYC).", "PBEsol relaxation of a bulk crystal, in our DFT code (11 atoms): 146 s on 16 vCPUs (Intel Xeon 6975P-C).", "PBEsol single point, in our DFT code (70 atoms): 1,091 s on 16 vCPUs (Intel Xeon).", "RPBE relaxation of a bulk crystal, in our DFT code (2 atoms): 7 s on 8 vCPUs (AMD EPYC).", "RPBE relaxation of a bulk crystal, in our DFT code (11 atoms): 166 s on 16 vCPUs (Intel Xeon 6975P-C).", "RPBE single point, in our DFT code (70 atoms): 974 s on 16 vCPUs (Intel Xeon).", "PBEsol single point, in our DFT code (77 atoms): 87 s on 32 vCPUs (AMD EPYC).", "RPBE single point, in our DFT code (77 atoms): 232 s on 32 vCPUs (Intel Xeon).", "PBEsol single point, in our DFT code (147 atoms): 40 s on one H100.", "RPBE single point, in our DFT code (147 atoms): 36 s on one H100.", "r²SCAN transmission in our DFT code (272 atoms): 214 s on one H100.", "PBEsol transmission in our DFT code, 2 runs (272 atoms): 143 to 646 s each on one H100.", "LAK transmission in our DFT code (272 atoms): 262 s on one H100."]}